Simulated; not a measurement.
{"formula": "Ca2SiO4", "space_group": "I4/mmm", "property": "point defect", "of": {"defect": "N on O's site", "site": ["O", "4c", 0, 0.5, 0]}, "method": {"name": "HSE06 supercell at one k-point, with the atoms held where r²SCAN left them after a search in PBEsol, and corrected for its size", "program": "VASP 6.6.1, with our DFT code for the band gap and the permittivities, and pydefect 0.10.1 for the correction"}, "notes": ["Each charge's spin was chosen at a k-point that splits degenerate levels, and in PBEsol unless another came close there, so a higher one may be the true one. Only the nearest neighbours are listed, so longer bonds may be left out.", "The remaining notes are on the crystal's structure and ground state.", "The gap in r²SCAN is typically 20 to 30% too narrow, by our tests."], "caution": "Some of these results are doubtful; see the notes after them.", "values": {"host_band_gap_eV": 6.13, "stable_charges": [1, 0, -1], "transition_levels": [{"charges": "+1/0", "above_valence_band_eV": 1.02, "below_conduction_band_eV": 5.11}, {"charges": "0/-1", "above_valence_band_eV": 2.18, "below_conduction_band_eV": 3.94}]}, "structure": {"cell": {"a": 3.567, "c": 11.637}, "sites": [["Ca", "4e", 0, 0, 0.3538], ["Si", "2a", 0, 0, 0], ["O", "4c", 0, 0.5, 0], ["O", "4e", 0, 0, 0.1553]], "relaxed_in": "r²SCAN", "starting_structure": "a calculated one from the Materials Project"}, "ground_state": {"method": "r²SCAN", "program": "our DFT code", "energy_above_hull_meV_per_atom": 153, "magnetic_order": "none"}, "notes_on_the_results": {"notes": ["Charges from +1 to −1 were calculated, in a supercell of 63 atoms whose images lie 9.5 Å apart. There, at one mean-value k-point, away from Γ, VASP relaxed ten defect structures with PBEsol, and then, with r²SCAN, the best at each charge that the defect held. A relaxation stops, often at its first step in the second functional, once it is predicted to gain under 4 meV more in the first or 8 meV in the second, and that gain is counted. One that runs out of steps may have up to 50 meV left. The size correction (after Kumagai and Oba) uses a static permittivity of 11.7 to 16.3 by axis. Of two sites it is on the one that is lowest at a charge of −1, by 0.28 eV in PBEsol. Its other charges were started only there, and on another site its levels may differ.", "VASP then ran HSE06 on three of the defect's structures and on the perfect cell, with the atoms held. Those are the states that were stable in r²SCAN or might become so, and the hybrid hasn't tested any other charge. The valence-band top is the perfect cell's highest level, moved by r²SCAN's step from its k-point to the true top, and the gap of 6.1 eV is HSE06's by our DFT code.", "As the Fermi level rises through the gap, the defect's charge goes from +1 to 0, then −1. (+1/0) lies 1.02 eV above the valence-band top and 5.11 eV below the conduction-band bottom. (0/−1) lies 2.18 eV above the valence-band top and 3.94 eV below the conduction-band bottom.", "Counting from the valence-band top, the study from r²SCAN's energies, in the same gap, has (+1/0) at 1.17 eV; (0/−1) at 2.29 eV.", "At a charge of −1, it has 2 Si at 1.74 Å and 4 Ca at 2.42 Å, where O had 2 Si at 1.78 Å and 4 Ca at 2.46 Å. At a charge of 0, with one unpaired electron and 67% of the atoms' spin on one N, it has 2 Si at 1.79 Å and 4 Ca at 2.50 Å, where O had 2 Si at 1.78 Å and 4 Ca at 2.46 Å. At a charge of +1, with two unpaired electrons and 65% of the atoms' spin on one N, it has 2 Si at 1.84 Å and 4 Ca at 2.57 Å, where O had 2 Si at 1.78 Å and 4 Ca at 2.46 Å.", "HSE06 often makes so wide a gap too narrow, by a few tenths of an eV or, in the widest, by over 2 eV, so levels may lie further from one edge or both than is given, and one just inside the true gap may be missed.", "The remaining notes are on the crystal's structure and ground state.", "The crystal lies 153 meV per atom above another structure of this formula, a measured one (COD 9014595) in space group Pnma."], "on_the_method": {"known_error": "Only two deep acceptors' levels were checked, which were 0.06 and 0.13 eV deeper than measured."}}, "run_times": {"this_property": ["Our DFT code, r²SCAN single point (7 atoms, 147 k-points): 5 s on 4 vCPUs (AMD EPYC).", "Our DFT code, HSE06 single point with band energies (7 atoms, 64 k-points, bands at 2 k-points): 86 s on 16 vCPUs (AMD EPYC).", "Our DFT code, r²SCAN single point with band energies (7 atoms, 243 k-points, bands at 4 k-points): 5 s on 4 vCPUs (AMD EPYC).", "Our DFT code, r²SCAN DFPT Γ-point phonons, permittivity and Born charges with their ground state (7 atoms, 147 k-points, further k-points of its own for the field's response): 17 s on 4 vCPUs (AMD EPYC).", "pydefect, finite-size charge corrections, 12 runs: 2 to 3 s each on 4 vCPUs, summing to 26 s.", "Its runs, timed or not, include those on the perfect crystal, and the semilocal search for the defect's structures."]}}